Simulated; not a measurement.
{"formula": "CoMnP4O12", "space_group": "C2/c", "property": "magnetic ground state among collinear orders", "method": {"name": "r²SCAN+U (U = 2.3 eV on Co and 1.7 eV on Mn)", "program": "dft", "known_error": "On oxides and halides with a U in our tests, it told rightly whether a magnet has a net moment or is an antiferromagnet in 158 of 184, missed measured ordered moments by 0.3 μB on average, and gave an order to 10 of 11 that really have none. Its competing phases and elements may have used one too. Put on one zero, their energies agreed within 0.13 meV per atom in nine of ten, but about one magnetic run in fifty ended in another state."}, "notes": ["The moments are spins alone, and a site's is that within a sphere whose radius is about 0.4 of its atom's shortest bond.", "A label such as O2 counts that element's sites, in the structure's order.", "In our tests on oxides, the gap in r²SCAN with a U missed measured ones by 0.5 eV on average, and was about as often too wide as too narrow."], "caution": "Some of these results are doubtful; see the notes after them.", "values": {"magnetic_order": "antiferromagnetic", "kind_of_order_is_decided_in_this_method": true, "net_moment_μB_per_formula_unit": 0.0, "site_moments_μB": {"Co": [2.64, -2.64], "Mn": [4.22, -4.22], "O2": [0.03, -0.03], "O5": [0.03, -0.03]}, "list_of_orders": [{"order": "the ground state's order (spins opposed in none of the Co–Mn pairs at 3.29 Å, all of the Mn–Mn pairs at 5.07 Å and none of the Co–Co pairs at 5.65 Å)", "energy_meV_per_magnetic_atom": -1.6}, {"order": "parallel spins", "energy_meV_per_magnetic_atom": 0}, {"order": "spins opposed in half of the Co–Mn pairs at 3.29 Å, none of the Mn–Mn pairs at 5.07 Å and none of the Co–Co pairs at 5.65 Å", "energy_meV_per_magnetic_atom": 0.3}, {"order": "spins opposed in all of the Co–Mn pairs at 3.29 Å, all of the Mn–Mn pairs at 5.07 Å and none of the Co–Co pairs at 5.65 Å", "energy_meV_per_magnetic_atom": 2.5}, {"order": "Co opposed to Mn (spins opposed in all of the Co–Mn pairs at 3.29 Å, none of the Mn–Mn pairs at 5.07 Å and none of the Co–Co pairs at 5.65 Å)", "energy_meV_per_magnetic_atom": 2.7}]}, "structure": {"cell": {"a": 11.941, "b": 8.427, "c": 10.002, "beta": 118.78}, "sites": [["Co", "4c", 0.25, 0.25, 0], ["Mn", "4e", 0, 0.5498, 0.25], ["P", "8f", 0.0078, 0.2317, 0.4757], ["P", "8f", 0.1948, 0.0057, 0.6971], ["O", "8f", 0.0357, 0.3736, 0.4116], ["O", "8f", 0.0505, 0.2507, 0.9207], ["O", "8f", 0.0794, 0.1131, 0.1605], ["O", "8f", 0.1372, 0.1327, 0.5619], ["O", "8f", 0.2047, 0.4177, 0.8235], ["O", "8f", 0.2331, 0.0795, 0.8463]], "relaxed_in": "r²SCAN+U (U = 2.3 eV on Co and 1.7 eV on Mn)", "starting_structure": "a guess, made by putting other elements into another crystal's structure, and relaxing or resizing it with learned potentials"}, "ground_state": {"method": "r²SCAN+U", "program": "dft", "energy_above_hull_meV_per_atom": 0}, "notes_on_the_results": {"notes": ["By their coarse meshes of k-points, the list's energies can be several meV off.", "Spins are parallel out to 3.29 Å, and opposed in all of the Mn–Mn pairs at 5.07 Å and in all of the Co–Mn pairs at 5.36 Å. The spins form alternating (1 0 −1) layers, 4.6 Å apart.", "This is the lowest state found from nine collinear starts. The list's distances and energies, per Co or Mn atom, are from rougher runs with fewer k-points, on the structure relaxed from parallel spins. With the full k-points, and relaxed only where that promised a gain, this state lies 1.6 meV per Co or Mn atom below parallel spins. Relaxing this order promised next to no gain, so its structure is the one to which the parallel start relaxed. The list leaves out further states, from +0.4 up.", "The electrons with a U may settle in several states, and this is the lowest that a search found in this cell."]}}